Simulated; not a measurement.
{"material": "MgIr₂ on GaP(110)", "family": "metallic compounds on III–V and II–VI semiconductors", "design": {"semiconductor": "GaP", "face": "(110)", "contact": "MgIr2"}, "name": "MgIr₂ on GaP(110)", "semiconductor": "GaP", "semiconductor_face": "(110)", "contact": "MgIr2", "contact_structure": "relaxed from COD 7222586", "contact_space_group": "P6_3/mmc", "spin": "none, so any magnetic order is left out", "terminating_element": null, "segregated_element": null, "method": "Periodic cells of alternating semiconductor and contact, each with two interfaces and its own orientation of the contact, which takes the strain. The learned potential PET-MAD chose each cell's endings and arrangement. Our DFT code then relaxed all but the semiconductor's middle in r²SCAN (PAW, 480 eV). A barrier joins r²SCAN's Fermi level to the bulk's HSE06 band edges through the electrostatic potential in that middle, with spin–orbit coupling in the valence edge. It and the interface energy are means of the cell's two interfaces. The interface energy is against the bulk semiconductor and the strained contact, whose strain energy is the learned potential's, at the chemical potentials given, and against the pure element for any added atoms. A relaxation has settled once its forces are under 0.12 eV/Å and the next step promises under 0.03 eV, or once they are under 0.35 eV/Å and two steps have gained under 0.03 eV.", "check_against_measurements": {"summary": "This method failed its comparison with measurements on such contacts. Against 47 published barriers of cleanly laid contacts on III–V crystals, nearly all pure metals and two on an antimony-covered face, it was 0.30 eV off (root mean square), and 0.19 eV too low on average. The difference between two contacts on one crystal was 0.22 eV off, which is worse than the 0.17 eV of predicting none, though the difference between two semiconductors under one metal did beat that. These compounds, the ordered alloys and interface energies are unchecked. So these values are this method's, and aren't known to be a real contact's.", "properties": {}}, "notes": ["every interface is clean and at 0 K; the search lets the outer 3 to 4 Å of each crystal mix, which for a reactive metal can take up most or all of the contact, as that may be only 11 Å thick", "the search is short and can miss the lowest arrangement, and the barriers have no image lowering or band bending", "the k-mesh is shifted to leave out the zone's centre, so states at a band's very edge aren't sampled; a negative barrier means that the Fermi level lies in the band, and its size is rough", "VASP supplied the band edges' small steps from the k-mesh to the true extrema, and the spin–orbit shift"], "caution": "Some of these results are doubtful; see the notes after them.", "electron_barrier_eV": 1.18, "hole_barrier_eV": 1.05, "hse06_band_gap_eV": 2.23, "interface_energy_J_per_m2": 0.59, "values_are": "means over the cells", "cells_without_a_result": 0, "barrier_standard_error_eV": 0.14, "barrier_standard_error_is": "from the 0.14 eV by which such a contact's cells usually scatter", "chemical_potentials_against_the_elements_eV": {"Ga": -0.53, "P": -0.53, "Mg": -0.48, "Ir": -0.24}, "cells": [{"contact_face": "(10-11)", "contact_strains_percent": [5.5, 1.3], "area_angstrom2": 105.0, "formula": "Ga70Ir55Mg34P71", "electron_barrier_eV": 1.18, "hole_barrier_eV": 1.05, "interface_energy_J_per_m2": 0.59, "rough_electron_barriers_at_the_semiconductors_upper_and_lower_faces_from_the_field_in_its_middle_eV": [1.06, 1.3], "k_mesh": [6, 2, 1], "largest_force_eV_per_angstrom": 0.016, "relaxation_settled": true, "thickest_mixed_layer_angstrom": 2.5, "contact_atoms": 89, "contact_atoms_over_3.6_angstrom_from_the_semiconductors": 54, "structure_from_the_learned_potential": {"lattice_angstrom": [[0.0, 5.45, 0.0], [-19.269, 0.0, 0.0], [-7.621, 2.319, 40.949]], "species": ["Ir", "Ir", "Ir", "Ir", "Ir", "Ir", "Ir", "Ir", "Ir", "Ir", "Mg", "Mg", "Mg", "Mg", "P", "Ir", "Ir", "Mg", "Ir", "Mg", "Ir", "Mg", "Ir", "Ir", "Mg", "P", "Ga", "P", "Mg", "Ga", "Ga", "P", "P", "Ga", "P", "Ga", "Ga", "P", "P", "P", "Ga", "P", "Ga", "Ga", "P", "Ga", "Ga", "Ga", "P", "Ga", "Ga", "P", "Ga", "P", "P", "P", "Ga", "P", "Ga", "P", "Ga", "P", "Ga", "P", "Ga", "P", "Ga", "P", "Ga", "P", "Ga", "P", "Ga", "P", "Ga", "P", "Ga", "P", "Ga", "P", "Ga", "P", "Ga", "P", "Ga", "P", "Ga", "P", "Ga", "P", "Ga", "P", "Ga", "P", "Ga", "P", "Ga", "P", "Ga", "P", "Ga", "P", "Ga", "P", "Ga", "P", "Ga", "P", "Ga", "P", "Ga", "P", "Ga", "P", "Ga", "P", "Ga", "P", "Ga", "P", "Ga", "P", "Ga", "P", "Ga", "P", "P", "P", "P", "P", "P", "Ga", "Ga", "Ga", "Ga", "Ga", "Ga", "Ga", "Ga", "Ga", "P", "P", "Ga", "P", "P", "P", "P", "Ga", "P", "P", "Ga", "Ga", "Ga", "P", "P", "Ga", "Ga", "Ga", "Ir", "P", "Ga", "P", "P", "Ga", "P", "Mg", "P", "Ga", "Mg", "Ir", "Mg", "Ir", "Mg", "Ir", "Ir", "Ir", "Mg", "Ir", "Mg", "Mg", "Mg", "Mg", "Ir", "Ir", "Ir", "Ir", "Ir", "Ir", "Ir", "Ir", "Ir", "Ir", "Mg", "Mg", "Ir", "Ir", "Mg", "Mg", "Ir", "Ir", "Mg", "Mg", "Ir", "Ir", "Mg", "Mg", "Ir", "Ir", "Ir", "Ir", "Ir", "Ir", "Ir", "Ir", "Ir", "Ir", "Mg", "Mg", "Ir", "Ir", "Mg", "Mg", "Ir", "Ir", "Mg", "Mg", "Ir", "Ir", "Mg", "Mg"], "cartesian_positions_angstrom": [[-0.568, 1.463, -16.026], [-10.014, 1.659, -15.954], [-10.007, 4.194, -15.914], [-0.299, 4.422, -15.916], [-2.752, 2.961, -15.785], [-12.247, 5.628, -15.695], [-14.453, 1.456, -15.448], [-14.368, 4.248, -15.375], [-4.848, 1.619, -15.306], [-4.914, 4.294, -15.265], [-7.693, 0.397, -14.81], [-17.516, 2.067, -15.032], [-2.564, 5.615, -14.427], [-12.182, 2.847, -14.332], [-17.912, 4.436, -14.305], [-9.153, 2.814, -13.812], [-16.037, 5.545, -13.836], [-1.014, 3.019, -13.773], [-6.46, 2.883, -13.625], [-10.505, 5.682, -13.58], [-0.018, 0.49, -13.259], [-15.33, 2.668, -13.27], [-3.701, 3.066, -13.075], [-13.322, 0.429, -13.082], [-5.173, 0.322, -12.978], [-7.869, 4.352, -12.4], [-2.212, 1.426, -11.925], [-15.012, 4.765, -11.889], [-7.903, 1.454, -11.726], [-10.338, 2.983, -11.729], [-18.53, 2.196, -11.678], [-2.683, 4.451, -11.596], [-12.089, 4.532, -11.588], [-13.323, 2.413, -11.504], [-0.35, 4.455, -11.483], [-5.376, 2.979, -11.294], [-6.909, 4.527, -10.026], [-9.777, 1.573, -9.9], [-5.679, 1.13, -9.76], [-17.412, 1.466, -9.68], [-15.434, 5.589, -9.688], [-1.857, 1.435, -9.539], [-3.615, 5.34, -9.529], [-11.651, 5.594, -9.529], [-13.551, 1.504, -9.405], [0.0, 5.494, -9.401], [-9.646, 2.725, -7.832], [-5.803, 2.531, -7.746], [-7.665, 3.991, -7.836], [-17.334, 2.764, -7.706], [-1.924, 2.76, -7.627], [-15.462, 4.19, -7.746], [-13.501, 2.896, -7.587], [-11.521, 4.164, -7.676], [-3.903, 3.98, -7.666], [-19.26, 4.079, -7.588], [-11.535, 0.05, -5.754], [-13.487, 1.397, -5.761], [-7.705, -0.05, -5.851], [-9.601, 1.382, -5.844], [-3.865, -0.041, -5.781], [-5.783, 1.303, -5.763], [0.016, 0.035, -5.728], [-1.94, 1.335, -5.76], [-15.42, 0.036, -5.77], [-17.334, 1.392, -5.782], [-9.634, 2.725, -3.854], [-11.561, 4.088, -3.854], [-5.781, 2.725, -3.854], [-7.708, 4.088, -3.854], [-1.927, 2.725, -3.854], [-3.854, 4.088, -3.854], [-17.342, 2.725, -3.854], [0.0, 4.088, -3.854], [-13.488, 2.725, -3.854], [-15.415, 4.088, -3.854], [-7.708, 0.0, -1.927], [-9.634, 1.362, -1.927], [-3.854, 0.0, -1.927], [-5.781, 1.362, -1.927], [-19.269, 0.0, -1.927], [-1.927, 1.362, -1.927], [-15.415, 0.0, -1.927], [-17.342, 1.362, -1.927], [-11.561, 0.0, -1.927], [-13.488, 1.362, -1.927], [-5.781, 2.725, 0.0], [-7.708, 4.088, 0.0], [-1.927, 2.725, 0.0], [-3.854, 4.088, 0.0], [-17.342, 2.725, 0.0], [0.0, 4.088, 0.0], [-13.488, 2.725, 0.0], [-15.415, 4.088, 0.0], [-9.634, 2.725, 0.0], [-11.561, 4.088, 0.0], [-3.854, 0.0, 1.927], [-5.781, 1.362, 1.927], [-19.269, 0.0, 1.927], [-1.927, 1.362, 1.927], [-15.415, 0.0, 1.927], [-17.342, 1.362, 1.927], [-11.561, 0.0, 1.927], [-13.488, 1.362, 1.927], [-7.708, 0.0, 1.927], [-9.634, 1.362, 1.927], [-1.927, 2.725, 3.854], [-3.854, 4.088, 3.854], [-17.342, 2.725, 3.854], [0.0, 4.088, 3.854], [-13.488, 2.725, 3.854], [-15.415, 4.088, 3.854], [-9.634, 2.725, 3.854], [-11.561, 4.088, 3.854], [-5.781, 2.725, 3.854], [-7.708, 4.088, 3.854], [-0.007, 0.002, 5.779], [-1.93, 1.363, 5.782], [-15.421, 0.012, 5.762], [-17.349, 1.365, 5.783], [-11.55, -0.009, 5.78], [-13.484, 1.354, 5.767], [-7.716, -0.014, 5.797], [-9.634, 1.354, 5.8], [-3.857, 0.003, 5.768], [-5.791, 1.352, 5.773], [-3.861, 4.081, 7.68], [-15.428, 4.09, 7.68], [-0.008, 4.099, 7.713], [-11.539, 4.063, 7.708], [-7.732, 4.056, 7.735], [-13.486, 2.738, 7.664], [-17.362, 2.739, 7.698], [-1.93, 2.731, 7.704], [-5.799, 2.719, 7.689], [-9.626, 2.671, 7.76], [-15.462, 5.505, 9.554], [-3.864, 5.49, 9.568], [-0.014, 5.471, 9.631], [-11.517, 5.431, 9.619], [-13.475, 1.316, 9.545], [-5.845, 1.281, 9.565], [-7.728, 5.33, 9.717], [-17.383, 1.422, 9.659], [-1.919, 1.388, 9.644], [-9.599, 1.328, 9.751], [-3.879, 4.004, 11.365], [-13.462, 2.735, 11.377], [-15.431, 4.095, 11.462], [-11.51, 4.031, 11.53], [-5.734, 2.55, 11.491], [-1.87, 2.812, 11.536], [-17.485, 2.803, 11.596], [-0.059, 4.348, 11.716], [-7.644, 4.016, 11.746], [-9.602, 2.628, 11.769], [-15.355, 5.647, 13.259], [-11.602, 5.345, 13.44], [-0.233, 0.44, 13.486], [-13.406, 1.495, 13.422], [-4.466, 4.507, 13.526], [-17.413, 1.408, 13.601], [-5.484, 1.306, 13.547], [-7.611, 5.47, 13.689], [-2.12, 1.777, 13.696], [-15.34, 3.114, 13.974], [-9.658, 1.379, 13.926], [-18.873, 3.86, 14.543], [-11.952, 2.813, 15.042], [-3.943, 2.53, 14.994], [-2.191, 4.915, 15.118], [-13.628, 5.215, 15.178], [-6.734, 2.59, 15.584], [-17.318, 2.445, 15.692], [-1.175, 2.347, 15.678], [-10.775, 5.285, 15.769], [-16.302, 5.196, 15.828], [-8.294, 5.116, 16.008], [-5.074, 5.168, 16.364], [-14.629, 2.486, 16.586], [-9.538, 2.513, 16.858], [-19.118, 5.601, 16.967], [-2.834, 1.023, 17.305], [-12.354, 1.182, 17.338], [-12.336, 3.99, 17.365], [-2.717, 3.688, 17.366], [-4.942, 2.453, 17.68], [-14.506, 5.262, 17.821], [-7.231, 1.062, 17.884], [-7.201, 3.932, 17.925], [-16.821, 1.27, 18.042], [-16.783, 3.768, 18.069], [-0.201, 2.668, 18.556], [-9.877, 5.25, 18.6], [-1.681, 5.164, 19.084], [-11.323, 2.56, 19.124], [-14.289, 2.569, 19.4], [-4.69, 5.1, 19.244], [-18.321, 5.223, 19.601], [-8.682, 2.519, 19.568], [-2.962, 2.387, 19.925], [-12.597, 5.283, 20.006], [-15.741, 5.282, 20.008], [-6.106, 2.432, 19.922], [-17.056, 2.522, 20.667], [-7.422, 5.199, 20.554], [-0.553, 3.776, 21.171], [-10.202, 1.134, 21.162], [-0.573, 1.168, 21.16], [-10.172, 3.962, 21.182], [-12.404, 2.543, 21.518], [-2.766, 5.153, 21.443], [-14.638, 3.966, 21.847], [-5.007, 1.061, 21.7], [-14.616, 1.126, 21.836], [-4.973, 3.704, 21.77], [-17.384, 5.239, 22.401], [-7.769, 2.505, 22.338], [-18.72, 2.451, 23.008], [-9.055, 5.325, 22.998], [-12.241, 5.268, 23.011], [-2.542, 2.436, 22.947], [-16.132, 2.531, 23.44], [-6.511, 5.087, 23.314], [-0.84, 5.185, 23.672], [-10.549, 2.518, 23.657], [-13.539, 2.558, 23.887], [-3.83, 5.195, 23.783], [-14.955, 5.337, 24.467], [-5.242, 2.158, 24.195]]}, "structure_relaxed_in_r2scan": {"lattice_angstrom": [[0.0, 5.45, 0.0], [-19.269, 0.0, 0.0], [-7.746, 2.329, 40.965]], "species": ["Ir", "Ir", "Ir", "Ir", "Ir", "Ir", "Ir", "Ir", "Ir", "Ir", "Mg", "Mg", "Mg", "Mg", "P", "Ir", "Ir", "Mg", "Ir", "Mg", "Ir", "Mg", "Ir", "Ir", "Mg", "P", "Ga", "P", "Mg", "Ga", "Ga", "P", "P", "Ga", "P", "Ga", "Ga", "P", "P", "P", "Ga", "P", "Ga", "Ga", "P", "Ga", "Ga", "Ga", "P", "Ga", "Ga", "P", "Ga", "P", "P", "P", "Ga", "P", "Ga", "P", "Ga", "P", "Ga", "P", "Ga", "P", "Ga", "P", "Ga", "P", "Ga", "P", "Ga", "P", "Ga", "P", "Ga", "P", "Ga", "P", "Ga", "P", "Ga", "P", "Ga", "P", "Ga", "P", "Ga", "P", "Ga", "P", "Ga", "P", "Ga", "P", "Ga", "P", "Ga", "P", "Ga", "P", "Ga", "P", "Ga", "P", "Ga", "P", "Ga", "P", "Ga", "P", "Ga", "P", "Ga", "P", "Ga", "P", "Ga", "P", "Ga", "P", "Ga", "P", "Ga", "P", "P", "P", "P", "P", "P", "Ga", "Ga", "Ga", "Ga", "Ga", "Ga", "Ga", "Ga", "Ga", "P", "P", "Ga", "P", "P", "P", "P", "Ga", "P", "P", "Ga", "Ga", "Ga", "P", "P", "Ga", "Ga", "Ga", "Ir", "P", "Ga", "P", "P", "Ga", "P", "Mg", "P", "Ga", "Mg", "Ir", "Mg", "Ir", "Mg", "Ir", "Ir", "Ir", "Mg", "Ir", "Mg", "Mg", "Mg", "Mg", "Ir", "Ir", "Ir", "Ir", "Ir", "Ir", "Ir", "Ir", "Ir", "Ir", "Mg", "Mg", "Ir", "Ir", "Mg", "Mg", "Ir", "Ir", "Mg", "Mg", "Ir", "Ir", "Mg", "Mg", "Ir", "Ir", "Ir", "Ir", "Ir", "Ir", "Ir", "Ir", "Ir", "Ir", "Mg", "Mg", "Ir", "Ir", "Mg", "Mg", "Ir", "Ir", "Mg", "Mg", "Ir", "Ir", "Mg", "Mg"], "cartesian_positions_angstrom": [[-0.583, 1.471, -16.056], [-10.025, 1.604, -15.947], [-10.038, 4.175, -15.925], [-0.284, 4.41, -15.937], [-2.774, 2.973, -15.793], [-12.27, 5.634, -15.699], [-14.478, 1.488, -15.435], [-14.432, 4.245, -15.367], [-4.888, 1.635, -15.265], [-4.91, 4.336, -15.261], [-7.684, 0.426, -14.818], [-17.554, 2.122, -15.036], [-2.554, 5.627, -14.47], [-12.209, 2.848, -14.358], [-17.975, 4.515, -14.277], [-9.144, 2.818, -13.884], [-16.088, 5.578, -13.824], [-1.04, 3.022, -13.792], [-6.495, 2.883, -13.589], [-10.527, 5.676, -13.595], [-0.121, 0.523, -13.26], [-15.365, 2.674, -13.223], [-3.732, 3.075, -13.105], [-13.385, 0.399, -13.15], [-5.157, 0.3, -12.934], [-7.936, 4.376, -12.433], [-2.266, 1.409, -11.936], [-15.066, 4.788, -11.891], [-7.933, 1.419, -11.756], [-10.249, 3.095, -11.738], [-18.503, 2.199, -11.745], [-2.738, 4.418, -11.563], [-12.112, 4.518, -11.637], [-13.244, 2.344, -11.539], [-0.42, 4.481, -11.493], [-5.397, 2.907, -11.292], [-6.907, 4.51, -10.063], [-9.784, 1.592, -9.933], [-5.633, 1.085, -9.734], [-17.445, 1.48, -9.688], [-15.473, 5.6, -9.697], [-1.903, 1.437, -9.535], [-3.604, 5.284, -9.48], [-11.652, 5.576, -9.577], [-13.558, 1.482, -9.419], [-0.033, 5.507, -9.416], [-9.647, 2.723, -7.848], [-5.807, 2.51, -7.743], [-7.664, 3.985, -7.85], [-17.35, 2.772, -7.717], [-1.929, 2.75, -7.621], [-15.467, 4.192, -7.756], [-13.502, 2.895, -7.616], [-11.521, 4.166, -7.697], [-3.912, 3.958, -7.612], [-19.277, 4.089, -7.596], [-11.538, 0.049, -5.768], [-13.488, 1.404, -5.77], [-7.712, -0.062, -5.861], [-9.604, 1.384, -5.851], [-3.867, -0.032, -5.768], [-5.793, 1.295, -5.753], [0.018, 0.031, -5.73], [-1.934, 1.33, -5.752], [-15.423, 0.036, -5.782], [-17.337, 1.397, -5.786], [-9.634, 2.725, -3.854], [-11.561, 4.088, -3.854], [-5.781, 2.725, -3.854], [-7.708, 4.088, -3.854], [-1.927, 2.725, -3.854], [-3.854, 4.088, -3.854], [-17.342, 2.725, -3.854], [0.0, 4.088, -3.854], [-13.488, 2.725, -3.854], [-15.415, 4.088, -3.854], [-7.708, 0.0, -1.927], [-9.634, 1.362, -1.927], [-3.854, 0.0, -1.927], [-5.781, 1.362, -1.927], [-19.269, 0.0, -1.927], [-1.927, 1.362, -1.927], [-15.415, 0.0, -1.927], [-17.342, 1.362, -1.927], [-11.561, 0.0, -1.927], [-13.488, 1.362, -1.927], [-5.781, 2.725, 0.0], [-7.708, 4.088, 0.0], [-1.927, 2.725, 0.0], [-3.854, 4.088, 0.0], [-17.342, 2.725, 0.0], [0.0, 4.088, 0.0], [-13.488, 2.725, 0.0], [-15.415, 4.088, 0.0], [-9.634, 2.725, 0.0], [-11.561, 4.088, 0.0], [-3.854, 0.0, 1.927], [-5.781, 1.362, 1.927], [-19.269, 0.0, 1.927], [-1.927, 1.362, 1.927], [-15.415, 0.0, 1.927], [-17.342, 1.362, 1.927], [-11.561, 0.0, 1.927], [-13.488, 1.362, 1.927], [-7.708, 0.0, 1.927], [-9.634, 1.362, 1.927], [-1.927, 2.725, 3.854], [-3.854, 4.088, 3.854], [-17.342, 2.725, 3.854], [0.0, 4.088, 3.854], [-13.488, 2.725, 3.854], [-15.415, 4.088, 3.854], [-9.634, 2.725, 3.854], [-11.561, 4.088, 3.854], [-5.781, 2.725, 3.854], [-7.708, 4.088, 3.854], [-0.001, 0.004, 5.78], [-1.924, 1.368, 5.786], [-15.413, 0.012, 5.764], [-17.342, 1.368, 5.785], [-11.54, -0.008, 5.782], [-13.473, 1.357, 5.767], [-7.705, -0.01, 5.799], [-9.625, 1.36, 5.804], [-3.85, 0.001, 5.771], [-5.78, 1.36, 5.78], [-3.847, 4.092, 7.69], [-15.411, 4.094, 7.682], [0.006, 4.106, 7.719], [-11.524, 4.071, 7.712], [-7.71, 4.07, 7.741], [-13.471, 2.738, 7.669], [-17.346, 2.744, 7.702], [-1.917, 2.736, 7.713], [-5.782, 2.722, 7.704], [-9.606, 2.685, 7.766], [-15.445, 5.503, 9.563], [-3.842, 5.493, 9.588], [0.01, 5.484, 9.638], [-11.496, 5.442, 9.626], [-13.461, 1.324, 9.554], [-5.818, 1.301, 9.591], [-7.706, 5.347, 9.731], [-17.356, 1.427, 9.658], [-1.9, 1.401, 9.655], [-9.579, 1.345, 9.753], [-3.856, 4.01, 11.38], [-13.446, 2.738, 11.392], [-15.422, 4.109, 11.484], [-11.496, 4.039, 11.533], [-5.723, 2.572, 11.531], [-1.842, 2.819, 11.555], [-17.456, 2.803, 11.602], [-0.025, 4.347, 11.708], [-7.629, 4.038, 11.758], [-9.582, 2.642, 11.778], [-15.356, 5.687, 13.281], [-11.58, 5.357, 13.44], [-0.226, 0.462, 13.464], [-13.42, 1.521, 13.42], [-4.384, 4.569, 13.556], [-17.402, 1.436, 13.632], [-5.442, 1.341, 13.563], [-7.562, 5.491, 13.718], [-2.114, 1.774, 13.711], [-15.28, 3.174, 14.014], [-9.663, 1.374, 13.92], [-18.866, 3.888, 14.559], [-11.905, 2.824, 15.005], [-3.898, 2.534, 15.016], [-2.145, 4.918, 15.116], [-13.572, 5.24, 15.153], [-6.701, 2.571, 15.598], [-17.309, 2.484, 15.736], [-1.118, 2.344, 15.685], [-10.746, 5.29, 15.762], [-16.291, 5.233, 15.817], [-8.281, 5.137, 16.012], [-5.023, 5.162, 16.377], [-14.608, 2.481, 16.611], [-9.502, 2.561, 16.875], [-19.132, 5.625, 17.039], [-2.769, 0.98, 17.305], [-12.344, 1.188, 17.337], [-12.327, 3.954, 17.352], [-2.652, 3.69, 17.362], [-4.884, 2.47, 17.66], [-14.501, 5.239, 17.801], [-7.188, 1.063, 17.896], [-7.159, 3.939, 17.925], [-16.803, 1.263, 18.029], [-16.774, 3.784, 18.033], [-0.19, 2.721, 18.593], [-9.881, 5.248, 18.586], [-1.694, 5.16, 19.141], [-11.318, 2.573, 19.149], [-14.304, 2.562, 19.43], [-4.696, 5.117, 19.265], [-18.302, 5.218, 19.648], [-8.693, 2.518, 19.548], [-2.99, 2.412, 19.942], [-12.637, 5.28, 19.994], [-15.749, 5.285, 20.002], [-6.103, 2.459, 19.895], [-17.108, 2.524, 20.688], [-7.478, 5.212, 20.549], [-0.591, 3.816, 21.202], [-10.256, 1.142, 21.122], [-0.622, 1.161, 21.159], [-10.226, 3.973, 21.148], [-12.456, 2.555, 21.518], [-2.834, 5.175, 21.467], [-14.704, 3.956, 21.866], [-5.072, 1.091, 21.732], [-14.667, 1.143, 21.857], [-5.054, 3.744, 21.78], [-17.445, 5.234, 22.416], [-7.831, 2.511, 22.318], [-18.803, 2.445, 23.026], [-9.186, 5.321, 22.999], [-12.319, 5.242, 22.994], [-2.621, 2.462, 22.961], [-16.228, 2.505, 23.445], [-6.647, 5.136, 23.29], [-0.963, 5.209, 23.678], [-10.643, 2.5, 23.618], [-13.621, 2.576, 23.878], [-3.992, 5.172, 23.794], [-15.072, 5.374, 24.467], [-5.361, 2.172, 24.232]]}}], "notes_on_the_results": {"notes": ["the chemical potentials given are in the middle of the range that the two crystals allow; the search could add or remove atoms at those, as if from a reservoir, and the interface energy includes what that gained; had the two crystals been their only source, with pure elements left over, the same cells would give about 0.9 J/m², or less if those elements reacted in turn", "in its cell the two crystals have mixed, so the interface isn't abrupt: the barrier there is that of the mixed layer found, and not of the contact's own crystal and face, and the interface energy includes the heat of that reaction, as far as this thin cell and short search let it go"]}, "run_times": ["structure search with the learned potential PET-MAD (230 atoms): 1,386 s on 16 vCPUs (AMD EPYC).", "r²SCAN relaxation in our DFT code (230 atoms): 707 s on 60 vCPUs (AMD EPYC).", "r²SCAN single point in our DFT code (230 atoms): 850 s on 60 vCPUs (AMD EPYC)."]}